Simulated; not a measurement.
{"formula": "BaSrZnGa", "space_group": "R3m", "property": "electric field gradients and quadrupole couplings", "method": {"name": "r²SCAN+rVV10", "program": "dft", "known_error": "In our tests on 74 crystals, none a known magnet or with a U, 83 quadrupole couplings lay typically 10% from the measured ones, but small ones can be far off, and in four salts with nearly degenerate d orbitals Fe's Mössbauer splittings were mostly 1.6 to 3 times too large."}, "notes": ["The gradients are for atoms at rest. Vzz is the tensor's principal value of largest size. A coupling is the size of eQVzz/h, for the isotope's tabulated quadrupole moment Q (Stone, IAEA, INDC(NDS)-0833, 2021).", "The gradients are those of the magnetic state, whose order, uneven filling of the orbitals or slight distortion can give a site a gradient or an asymmetry that the structure's symmetry forbids. Where it makes a site's atoms differ, the largest is given. An NQR line leaves out the hyperfine field of that order, which would split it.", "The remaining notes are on the crystal's structure and ground state.", "r²SCAN+rVV10 can give a metal moments that are too large, or that the real one lacks, and can choose the wrong order."], "caution": "Some of these results are doubtful; see the notes after them.", "values": {"sites": {"Ba": {"Vzz_1e21_V_per_m2": -4.34, "asymmetry": 0.0, "isotope": "137Ba", "quadrupole_coupling_size_MHz": 24.8, "highest_NQR_line_MHz": 12.4}, "Sr": {"Vzz_1e21_V_per_m2": 1.81, "asymmetry": 0.0, "isotope": "87Sr", "quadrupole_coupling_size_MHz": 13.4, "highest_NQR_line_MHz": 2.23}, "Zn": {"Vzz_1e21_V_per_m2": 8.4, "asymmetry": 0.0, "isotope": "67Zn", "quadrupole_coupling_size_MHz": 24.8, "highest_NQR_line_MHz": 7.44}, "Ga": {"Vzz_1e21_V_per_m2": 2.03, "asymmetry": 0.0, "Vzz_axis": "along c", "isotope": "69Ga", "quadrupole_coupling_size_MHz": 8.39, "highest_NQR_line_MHz": 4.19}}}, "structure": {"cell": {"a": 4.483, "c": 24.904}, "sites": [["Ba", "3a", 0, 0, 0], ["Sr", "3a", 0, 0, 0.1739], ["Zn", "3a", 0, 0, 0.4257], ["Ga", "3a", 0, 0, 0.7581]], "relaxed_in": "r²SCAN+rVV10", "starting_structure": "a calculated one from the Alexandria database"}, "ground_state": {"method": "r²SCAN+rVV10", "program": "dft", "energy_above_hull_meV_per_atom": 15, "magnetic_order": "ferromagnetic", "kind_of_order_is_decided_in_this_method": false}, "notes_on_the_results": {"notes": ["By Löwdin's projections, Ga's p orbital along the axis of Vzz holds 1.01 electrons, and the two across it 0.99 each on average. These counts move charge from anions to cations, so they compare only between sites with like neighbours, and to about 0.03 electron. In our tests an imbalance of under 0.2 electron followed the gradient poorly.", "At Ba, Sr and Zn, a coarser mesh of k-points may change the gradient by up to a quarter, or by 0.04 × 10²¹ V/m² where it is small.", "The remaining notes are on the crystal's structure and ground state.", "The magnetic order is undecided, since no order with opposed spins was tried."]}, "run_times": {"this_property": ["r²SCAN+rVV10 single point with electric field gradients, 2 runs (4 atoms, spin-polarised): 74 s (2,916 k-points) and 3.8 min (8,000 k-points) on 16 vCPUs (AMD EPYC).", "r²SCAN+rVV10 single point (4 atoms, 1,728 k-points, spin-polarised): 61 s on 16 vCPUs (AMD EPYC).", "Together these used 97 vCPU-minutes."]}}